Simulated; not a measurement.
{"pair": "Lu–Ir", "atomic_numbers": [71, 77], "series": ["Short-range repulsion between Lu and another atom", "Short-range repulsion between Ir and another atom"], "about": "The energy of two neutral atoms as they're pushed together, over that of the separate atoms in the same method. It sets how an ion scatters and slows in plasma etching, sputtering and implantation. Each value is that of the lowest electronic state found with the nuclei at rest. A real collision can be too fast to stay in that state, and can eject electrons, and in a solid the neighbours change the last few eV.", "method": "All-electron calculations in PySCF, spin-unrestricted, with scalar relativity (spin-free X2C), Gaussian nuclei, density fitting and no spin–orbit coupling. The basis is Dyall's uncontracted all-electron triple-zeta one, to which we added even-tempered diffuse functions, and d and f functions in its gaps. It has no counterpoise correction. Of the functionals, r²SCAN is the main one, and only ωB97M-V has a term for dispersion.", "search": "At each distance r²SCAN searched the spins and the numbers of filled σ, π, δ and φ orbitals, in the like double-zeta basis, with real orbitals and the symmetry C2v. It moved one electron at a time, tried the neighbouring distances' configurations and orbitals, and tried opposite spins on the two atoms. The other methods ranked up to twelve of its configurations within 2 eV of its lowest, in that basis. Its own lowest few and each of theirs were then run in the triple-zeta basis, where each method gives its lowest. They all start from r²SCAN's orbitals, so they can miss a state that it puts higher or lacks, as where Hartree–Fock would part the two spins further, or slide into another of the same symmetry. No solution's stability was tested, so one may be a saddle point, and too high. For each free atom, up to eight within 2 eV were run in every method. A d-block atom was also run from every high-spin filling of its s and d orbitals, and of their hybrids. Under about 100 eV, Hartree–Fock then made a like search of its own for the pair, and gives the lower of its two results. MP2 and CCSD(T) weren't run on that search's states.", "correlated_methods": "CCSD(T) is unrestricted MP2 in the triple-zeta basis, plus the difference between CCSD(T) and MP2 in the double-zeta one, without its highest empty orbitals. For the pair it's the lowest over the configurations that are lowest in r²SCAN, ωB97M-V or MP2. A run with an amplitude over 0.6 has broken down, and isn't counted, for the pair or for an atom. CCSD(T) also needs the same Hartree–Fock determinant in both bases. So under 100 eV it isn't given where a jump in the difference between their MP2 correlation energies suggests otherwise, as at about 0.2% of points. MP2 and CCSD(T) correlate the outer 32 of the 148 electrons, and are given only at distances where a gap still lies between those and the rest. In MP2 tests of four heavy pairs that freeze shallow shells, that raised the repulsion by up to 4% at 20 to 110 eV, and by up to 16% at a few eV.", "formulas": "ZBL, Kr–C and Molière aren't calculations of this pair. They're the general screened Coulomb formulas that simulators of sputtering and implantation use, with the last two on Firsov's screening length, as in SDTrimSP's manual (Mutzke et al., report IPP 2019-02).", "numerical_checks": "A sample of 89 pairs was searched again, about twice as widely. Atoms with open d shells are the hardest to search, and there is one such atom in 39 of those pairs, and two in 14. Of the sample's 1845 distances, the second search was over 0.05 eV lower at 5 (at worst by 0.08 eV, for Mg–La at 2.2 Å, or 4% of its energy of 2.11 eV), and the first at 4 (at worst by 0.12 eV, for Br–Zr at 2 Å, or 7.1% of its energy of -1.67 eV). At 24 test geometries of 12 pairs, a much finer grid, exact integrals on the same density, and dropping fewer nearly dependent functions each moved r²SCAN's repulsion by at most 0.004 eV, and at most 0.7%.", "lab_check": "This sort of pair hasn't been checked against measurements, which we have only for pairs of noble gases. Pairs of noble gases missed our check against 26 curves of 14 pairs, which were fitted to the scattering of fast beams between 1954 and 1974, and mostly come from one review (Leonas, Sov. Phys. Usp. 15, 266 (1973)). At the middles of those curves, from 0.4 to 78 eV, r²SCAN's closest approach is off by a mean 5.4% (the mark was 5%, the signed mean is +3.7% and the worst 13%), CCSD(T)'s by 5.4% and the ZBL formula's by 9.7%. In its changes between pairs, of a mean 0.61 Å, r²SCAN is off by 21% (the mark was a third), with the right sign in 219 of the 222 over 0.1 Å.", "doubts": ["All the methods lack spin–orbit coupling, which is strong in Ir. In rough tests of six pairs with W, Pt, Pb or Bi (smeared r²SCAN without spin, in the double-zeta basis), it raised the repulsion by 8 to 48% at 2 to 5 eV, and moved it by up to 5% near 35 eV, and by at most 0.6% over 200 eV. So the last few eV are probably too low, and the free atom's spin needn't be the real one's.", "Some of these results are doubtful; see the notes after them."], "free_atoms_in_r²SCAN": {"Lu": {"spin": 1, "highest_filled_level_eV": -2.62}, "Ir": {"spin": 3, "highest_filled_level_eV": -5.71}}, "energies_eV": [{"distance_Å": 0.45, "r²SCAN": 7246.8, "LDA": 7230.7, "PBE0": 7242.8, "ωB97M-V": 7246.9, "Hartree–Fock": 7249.4, "ZBL": 8531.1, "Kr–C": 7045.1, "Molière": 9020.0}, {"distance_Å": 0.5, "r²SCAN": 5092.5, "LDA": 5079.9, "PBE0": 5089.0, "ωB97M-V": 5092.5, "Hartree–Fock": 5090.8, "ZBL": 6113.9, "Kr–C": 4969.1, "Molière": 6543.1}, {"distance_Å": 0.6, "r²SCAN": 2577.1, "LDA": 2568.4, "PBE0": 2575.1, "ωB97M-V": 2577.4, "Hartree–Fock": 2574.8, "ZBL": 3310.7, "Kr–C": 2608.0, "Molière": 3552.0}, {"distance_Å": 0.7, "r²SCAN": 1387.9, "LDA": 1381.4, "PBE0": 1386.8, "ωB97M-V": 1388.6, "Hartree–Fock": 1387.0, "ZBL": 1890.5, "Kr–C": 1442.8, "Molière": 1986.1}, {"distance_Å": 0.8, "r²SCAN": 781.8, "LDA": 776.7, "PBE0": 781.4, "ωB97M-V": 782.8, "Hartree–Fock": 783.2, "ZBL": 1123.6, "Kr–C": 828.0, "Molière": 1134.0}, {"distance_Å": 0.9, "r²SCAN": 451.2, "LDA": 446.8, "PBE0": 451.1, "ωB97M-V": 452.2, "Hartree–Fock": 454.1, "MP2": 450.0, "CCSD(T)": 452.1, "ZBL": 689.8, "Kr–C": 487.7, "Molière": 657.9}, {"distance_Å": 1.0, "r²SCAN": 265.4, "LDA": 261.8, "PBE0": 265.7, "ωB97M-V": 266.6, "Hartree–Fock": 269.4, "MP2": 263.7, "CCSD(T)": 266.4, "ZBL": 435.3, "Kr–C": 292.7, "Molière": 386.4}, {"distance_Å": 1.1, "r²SCAN": 158.1, "LDA": 155.0, "PBE0": 158.6, "ωB97M-V": 159.4, "Hartree–Fock": 162.9, "MP2": 156.3, "CCSD(T)": 159.2, "ZBL": 281.5, "Kr–C": 178.1, "Molière": 229.3}, {"distance_Å": 1.2, "r²SCAN": 94.28, "LDA": 91.43, "PBE0": 94.8, "ωB97M-V": 95.59, "Hartree–Fock": 99.27, "MP2": 92.83, "CCSD(T)": 95.39, "ZBL": 186.1, "Kr–C": 109.6, "Molière": 137.2}, {"distance_Å": 1.3, "r²SCAN": 55.34, "LDA": 52.68, "PBE0": 55.91, "ωB97M-V": 56.69, "Hartree–Fock": 60.45, "MP2": 54.02, "CCSD(T)": 56.4, "ZBL": 125.4, "Kr–C": 67.96, "Molière": 82.64}, {"distance_Å": 1.4, "r²SCAN": 31.3, "LDA": 28.78, "PBE0": 31.89, "ωB97M-V": 32.69, "Hartree–Fock": 36.41, "MP2": 30.11, "CCSD(T)": 32.28, "ZBL": 86.1, "Kr–C": 42.44, "Molière": 50.08}, {"distance_Å": 1.5, "r²SCAN": 16.41, "LDA": 14.0, "PBE0": 17.01, "ωB97M-V": 17.84, "Hartree–Fock": 21.53, "MP2": 15.34, "CCSD(T)": 17.29, "ZBL": 60.05, "Kr–C": 26.65, "Molière": 30.51}, {"distance_Å": 1.6, "r²SCAN": 7.227, "LDA": 4.917, "PBE0": 7.824, "ωB97M-V": 8.682, "Hartree–Fock": 12.43, "MP2": 5.137, "CCSD(T)": 7.868, "ZBL": 42.47, "Kr–C": 16.82, "Molière": 18.67}, {"distance_Å": 1.8, "r²SCAN": -1.733, "LDA": -3.874, "PBE0": -1.136, "ωB97M-V": -0.278, "Hartree–Fock": 3.747, "MP2": -3.67, "CCSD(T)": -1.288, "ZBL": 22.02, "Kr–C": 6.777, "Molière": 7.068}, {"distance_Å": 2.0, "r²SCAN": -4.637, "LDA": -6.664, "PBE0": -4.085, "ωB97M-V": -3.283, "Hartree–Fock": 0.83, "MP2": -6.235, "CCSD(T)": -4.382, "ZBL": 11.85, "Kr–C": 2.765, "Molière": 2.71}], "closest_approach": {"about": "The turning point of a head-on collision with that energy in the centre-of-mass frame, by interpolating each method's energies.", "values": [{"energy_eV": 1, "distance_Å": {"r²SCAN": 1.713, "LDA": 1.665, "PBE0": 1.728, "ωB97M-V": 1.754, "Hartree–Fock": 1.977, "MP2": 1.667, "CCSD(T)": 1.726, "ZBL": 2.876, "Kr–C": 2.23, "Molière": 2.21}, "formulas'_errors_in_%_of_r²SCAN's_distance": {"ZBL": 67.9, "Kr–C": 30.2, "Molière": 29.1}, "of_the_methods_but_Hartree–Fock": {"spread_in_%_of_r²SCAN's_distance": 5.2, "against_ZBL": "all stop the atoms closer together"}}, {"energy_eV": 3, "distance_Å": {"r²SCAN": 1.669, "LDA": 1.63, "PBE0": 1.681, "ωB97M-V": 1.7, "Hartree–Fock": 1.833, "MP2": 1.632, "CCSD(T)": 1.68, "ZBL": 2.475, "Kr–C": 1.982, "Molière": 1.979}, "formulas'_errors_in_%_of_r²SCAN's_distance": {"ZBL": 48.3, "Kr–C": 18.7, "Molière": 18.5}, "of_the_methods_but_Hartree–Fock": {"spread_in_%_of_r²SCAN's_distance": 4.2, "against_ZBL": "all stop the atoms closer together"}}, {"energy_eV": 10, "distance_Å": {"r²SCAN": 1.564, "LDA": 1.538, "PBE0": 1.571, "ωB97M-V": 1.582, "Hartree–Fock": 1.638, "MP2": 1.546, "CCSD(T)": 1.572, "ZBL": 2.057, "Kr–C": 1.714, "Molière": 1.728}, "formulas'_errors_in_%_of_r²SCAN's_distance": {"ZBL": 31.5, "Kr–C": 9.6, "Molière": 10.5}, "of_the_methods_but_Hartree–Fock": {"spread_in_%_of_r²SCAN's_distance": 2.8, "against_ZBL": "all stop the atoms closer together"}}, {"energy_eV": 30, "distance_Å": {"r²SCAN": 1.407, "LDA": 1.394, "PBE0": 1.41, "ωB97M-V": 1.415, "Hartree–Fock": 1.437, "MP2": 1.401, "CCSD(T)": 1.412, "ZBL": 1.704, "Kr–C": 1.474, "Molière": 1.503}, "formulas'_errors_in_%_of_r²SCAN's_distance": {"ZBL": 21.1, "Kr–C": 4.8, "Molière": 6.8}, "of_the_methods_but_Hartree–Fock": {"spread_in_%_of_r²SCAN's_distance": 1.5, "against_ZBL": "all stop the atoms closer together"}}, {"energy_eV": 100, "distance_Å": {"r²SCAN": 1.189, "LDA": 1.183, "PBE0": 1.19, "ωB97M-V": 1.191, "Hartree–Fock": 1.199, "MP2": 1.186, "CCSD(T)": 1.191, "ZBL": 1.36, "Kr–C": 1.219, "Molière": 1.262}, "formulas'_errors_in_%_of_r²SCAN's_distance": {"ZBL": 14.4, "Kr–C": 2.5, "Molière": 6.2}, "of_the_methods_but_Hartree–Fock": {"spread_in_%_of_r²SCAN's_distance": 0.7, "against_ZBL": "all stop the atoms closer together"}}, {"energy_eV": 300, "distance_Å": {"r²SCAN": 0.977, "LDA": 0.974, "PBE0": 0.977, "ωB97M-V": 0.977, "Hartree–Fock": 0.979, "MP2": 0.976, "CCSD(T)": 0.977, "ZBL": 1.085, "Kr–C": 0.995, "Molière": 1.048}, "formulas'_errors_in_%_of_r²SCAN's_distance": {"ZBL": 11.1, "Kr–C": 1.9, "Molière": 7.3}, "of_the_methods_but_Hartree–Fock": {"spread_in_%_of_r²SCAN's_distance": 0.3, "against_ZBL": "all stop the atoms closer together"}}, {"energy_eV": 1000, "distance_Å": {"r²SCAN": 0.756, "LDA": 0.755, "PBE0": 0.756, "ωB97M-V": 0.757, "Hartree–Fock": 0.756, "ZBL": 0.823, "Kr–C": 0.765, "Molière": 0.823}, "formulas'_errors_in_%_of_r²SCAN's_distance": {"ZBL": 8.8, "Kr–C": 1.2, "Molière": 8.8}, "of_the_methods_but_Hartree–Fock": {"spread_in_%_of_r²SCAN's_distance": 0.2, "against_ZBL": "all stop the atoms closer together"}}, {"energy_eV": 3000, "distance_Å": {"r²SCAN": 0.577, "LDA": 0.576, "PBE0": 0.577, "ωB97M-V": 0.577, "Hartree–Fock": 0.577, "ZBL": 0.617, "Kr–C": 0.577, "Molière": 0.629}, "formulas'_errors_in_%_of_r²SCAN's_distance": {"ZBL": 7.0, "Kr–C": 0.1, "Molière": 9.0}, "of_the_methods_but_Hartree–Fock": {"spread_in_%_of_r²SCAN's_distance": 0.1, "against_ZBL": "all stop the atoms closer together"}}]}, "momentum_transfer_cross_section": {"about": "The classical scattering integral of 1 − cos θ over the impact area, at that energy in the centre-of-mass frame, by our own quadrature. A calculated curve counts only where it's positive, so the pair's attraction is left out. The nuclear stopping is the energy that the moving atom loses to one at rest, integrated over the impact area, and so is that area times half its loss in a head-on collision. It's for the elements' mean masses, and leaves out electronic stopping.", "values": [{"energy_eV": 100, "area_Å²": {"r²SCAN": 4.98, "LDA": 4.93, "PBE0": 4.99, "ωB97M-V": 5.01, "MP2": 4.97, "CCSD(T)": 5.01, "ZBL": 6.63, "Kr–C": 5.22, "Molière": 5.53}, "formulas'_errors_in_%_of_r²SCAN's_area": {"ZBL": 33.0, "Kr–C": 4.7, "Molière": 11.0}, "nuclear_stopping": {"Lu on Ir": {"energy_in_the_laboratory_eV": 191, "eV_Å²": {"r²SCAN": 475.0, "ZBL": 632.0}}, "Ir on Lu": {"energy_in_the_laboratory_eV": 210, "eV_Å²": {"r²SCAN": 522.0, "ZBL": 694.0}}}}, {"energy_eV": 300, "area_Å²": {"r²SCAN": 3.44, "LDA": 3.43, "PBE0": 3.44, "ωB97M-V": 3.45, "MP2": 3.44, "CCSD(T)": 3.45, "ZBL": 4.28, "Kr–C": 3.56, "Molière": 3.89}, "formulas'_errors_in_%_of_r²SCAN's_area": {"ZBL": 24.4, "Kr–C": 3.3, "Molière": 13.1}, "nuclear_stopping": {"Lu on Ir": {"energy_in_the_laboratory_eV": 573, "eV_Å²": {"r²SCAN": 984.0, "ZBL": 1220.0}}, "Ir on Lu": {"energy_in_the_laboratory_eV": 630, "eV_Å²": {"r²SCAN": 1080.0, "ZBL": 1350.0}}}}, {"energy_eV": 1000, "area_Å²": {"r²SCAN": 2.12, "LDA": 2.11, "PBE0": 2.12, "ωB97M-V": 2.12, "ZBL": 2.52, "Kr–C": 2.17, "Molière": 2.47}, "formulas'_errors_in_%_of_r²SCAN's_area": {"ZBL": 19.3, "Kr–C": 2.6, "Molière": 16.9}, "nuclear_stopping": {"Lu on Ir": {"energy_in_the_laboratory_eV": 1910, "eV_Å²": {"r²SCAN": 2020.0, "ZBL": 2410.0}}, "Ir on Lu": {"energy_in_the_laboratory_eV": 2099, "eV_Å²": {"r²SCAN": 2220.0, "ZBL": 2640.0}}}}, {"energy_eV": 3000, "area_Å²": {"r²SCAN": 1.26, "LDA": 1.26, "PBE0": 1.26, "ωB97M-V": 1.26, "ZBL": 1.46, "Kr–C": 1.28, "Molière": 1.5}, "formulas'_errors_in_%_of_r²SCAN's_area": {"ZBL": 15.9, "Kr–C": 1.2, "Molière": 19.1}, "nuclear_stopping": {"Lu on Ir": {"energy_in_the_laboratory_eV": 5731, "eV_Å²": {"r²SCAN": 3610.0, "ZBL": 4180.0}}, "Ir on Lu": {"energy_in_the_laboratory_eV": 6296, "eV_Å²": {"r²SCAN": 3970.0, "ZBL": 4600.0}}}}]}, "electronic_states": {"about": "In r²SCAN. The screening is the energy as a share of the bare nuclei's repulsion. The spin is the excess of electrons with one spin over those with the other, or 2S. Where S² is well over S(S + 1), the determinant mixes several spin states, and its spin needn't be the true ground state's. Other methods' spins are given where their lowest configuration's differs. A dipole is positive if the second atom's end is. The next configuration's energy is over the lowest's, and is given only where one that was run lies within 1 eV. It has to differ in its numbers of σ, π, δ or φ electrons, or of doubly filled orbitals.", "values": [{"distance_Å": 0.45, "screening": 0.0414, "electrons": "48 σ, 64 π, 28 δ, 8 φ", "spin": 0, "S²": 0.0, "highest_filled_level_eV": -3.27, "dipole_D": 0.36, "spin_in_other_methods": {"LDA": 2}, "next_configuration_eV": 0.05, "starts_tried": 20}, {"distance_Å": 0.5, "screening": 0.0323, "electrons": "50 σ, 62 π, 28 δ, 8 φ", "spin": 2, "S²": 2.02, "highest_filled_level_eV": -2.99, "dipole_D": -1.46, "next_configuration_eV": 0.25, "starts_tried": 21}, {"distance_Å": 0.6, "screening": 0.0196, "electrons": "50 σ, 62 π, 28 δ, 8 φ", "spin": 2, "S²": 2.0, "highest_filled_level_eV": -2.45, "dipole_D": -0.67, "spin_in_other_methods": {"ωB97M-V": 0}, "next_configuration_eV": 0.11, "starts_tried": 20}, {"distance_Å": 0.7, "screening": 0.0123, "electrons": "51 σ, 61 π, 28 δ, 8 φ", "spin": 2, "S²": 2.0, "highest_filled_level_eV": -2.47, "dipole_D": -4.94, "next_configuration_eV": 0.17, "starts_tried": 18}, {"distance_Å": 0.8, "screening": 0.00795, "electrons": "51 σ, 61 π, 28 δ, 8 φ", "spin": 2, "S²": 2.0, "highest_filled_level_eV": -2.53, "dipole_D": -4.1, "spin_in_other_methods": {"LDA": 0, "ωB97M-V": 0, "Hartree–Fock": 0}, "next_configuration_eV": 0.17, "starts_tried": 17}, {"distance_Å": 0.9, "screening": 0.00516, "electrons": "52 σ, 60 π, 28 δ, 8 φ", "spin": 0, "S²": 0.16, "highest_filled_level_eV": -2.98, "dipole_D": -3.49, "next_configuration_eV": 0.06, "starts_tried": 12}, {"distance_Å": 1.0, "screening": 0.00337, "electrons": "52 σ, 60 π, 28 δ, 8 φ", "spin": 0, "S²": 0.07, "highest_filled_level_eV": -2.98, "dipole_D": -3.91, "spin_in_other_methods": {"Hartree–Fock": 2}, "next_configuration_eV": 0.16, "starts_tried": 13}, {"distance_Å": 1.1, "screening": 0.00221, "electrons": "52 σ, 60 π, 28 δ, 8 φ", "spin": 0, "S²": 0.11, "highest_filled_level_eV": -3.01, "dipole_D": -3.7, "spin_in_other_methods": {"Hartree–Fock": 2}, "next_configuration_eV": 0.28, "starts_tried": 14}, {"distance_Å": 1.2, "screening": 0.00144, "electrons": "52 σ, 60 π, 28 δ, 8 φ", "spin": 0, "S²": 0.18, "highest_filled_level_eV": -3.08, "dipole_D": -3.23, "next_configuration_eV": 0.47, "starts_tried": 8}, {"distance_Å": 1.3, "screening": 0.000914, "electrons": "52 σ, 60 π, 28 δ, 8 φ", "spin": 0, "S²": 0.23, "highest_filled_level_eV": -3.2, "dipole_D": -2.78, "next_configuration_eV": 0.47, "starts_tried": 8}, {"distance_Å": 1.4, "screening": 0.000557, "electrons": "52 σ, 60 π, 28 δ, 8 φ", "spin": 0, "S²": 0.24, "highest_filled_level_eV": -3.36, "dipole_D": -2.58, "next_configuration_eV": 0.52, "starts_tried": 8}, {"distance_Å": 1.5, "screening": 0.000313, "electrons": "52 σ, 60 π, 28 δ, 8 φ", "spin": 0, "S²": 0.17, "highest_filled_level_eV": -3.56, "dipole_D": -2.65, "next_configuration_eV": 0.64, "starts_tried": 8}, {"distance_Å": 1.6, "screening": 0.000147, "electrons": "52 σ, 60 π, 28 δ, 8 φ", "spin": 0, "S²": 0.01, "highest_filled_level_eV": -3.78, "dipole_D": -3.01, "next_configuration_eV": 0.83, "starts_tried": 12}, {"distance_Å": 1.8, "screening": -3.96e-05, "electrons": "52 σ, 60 π, 28 δ, 8 φ", "spin": 0, "S²": 0.0, "highest_filled_level_eV": -4.38, "dipole_D": -3.32, "starts_tried": 14}, {"distance_Å": 2.0, "screening": -0.000118, "electrons": "52 σ, 60 π, 28 δ, 8 φ", "spin": 0, "S²": 0.0, "highest_filled_level_eV": -4.12, "dipole_D": -4.01, "spin_in_other_methods": {"Hartree–Fock": 2}, "starts_tried": 14}]}, "convergence_with_the_basis": [{"distance_Å": 0.6, "r²SCAN_eV": {"double_zeta": 2601.4, "triple_zeta": 2577.1, "quadruple_zeta": 2572.0}, "triple_over_quadruple_in_%": 0.2}, {"distance_Å": 1.0, "r²SCAN_eV": {"double_zeta": 270.4, "triple_zeta": 265.4, "quadruple_zeta": 262.8}, "triple_over_quadruple_in_%": 1.0}, {"distance_Å": 1.4, "r²SCAN_eV": {"double_zeta": 31.63, "triple_zeta": 31.3, "quadruple_zeta": 30.87}, "triple_over_quadruple_in_%": 1.4}, {"distance_Å": 1.6, "r²SCAN_eV": {"double_zeta": 7.32, "triple_zeta": 7.227, "quadruple_zeta": 7.102}, "triple_over_quadruple_in_%": 1.7}], "against_VASP": {"about": "How close VASP's PAW files can come. These are other runs than those above: r²SCAN without spin and with Fermi smearing of 0.3 eV, for the pair and its atoms, so that both codes treat spin and occupations alike. The values are free energies. VASP had its PBE-made files, a cubic box of 11 Å and the stated cutoff. Its error is against PySCF with all electrons, and includes those of its frozen cores, its overlapping spheres, its cutoff and its box, and that of PySCF's basis. The box's reached 3.5% in tests with Cs, at 3 eV. VASP's error is given as a percentage only where the all-electron repulsion is over 3 eV. A null is a run that didn't converge or finish, as VASP's may not where its spheres overlap far.", "values": [{"distance_Å": 1.2, "all_electrons_eV": 93.65, "VASP_eV": {"Lu_3 and Ir at 400 eV": 49.01, "Lu and Ir at 400 eV": 74.83, "Lu and Ir_sv_GW at 900 eV": 150.1}, "error_in_%": {"Lu_3 and Ir at 400 eV": -47.7, "Lu and Ir at 400 eV": -20.1, "Lu and Ir_sv_GW at 900 eV": 60.3}}, {"distance_Å": 1.3, "all_electrons_eV": 54.77, "VASP_eV": {"Lu_3 and Ir at 400 eV": 30.01, "Lu and Ir at 400 eV": 46.05, "Lu and Ir_sv_GW at 900 eV": 87.3}, "error_in_%": {"Lu_3 and Ir at 400 eV": -45.2, "Lu and Ir at 400 eV": -15.9, "Lu and Ir_sv_GW at 900 eV": 59.4}}, {"distance_Å": 1.4, "all_electrons_eV": 30.77, "VASP_eV": {"Lu_3 and Ir at 400 eV": 17.51, "Lu and Ir at 400 eV": 28.44, "Lu and Ir_sv_GW at 900 eV": 48.36}, "error_in_%": {"Lu_3 and Ir at 400 eV": -43.1, "Lu and Ir at 400 eV": -7.6, "Lu and Ir_sv_GW at 900 eV": 57.1}}, {"distance_Å": 1.5, "all_electrons_eV": 15.92, "VASP_eV": {"Lu_3 and Ir at 400 eV": 9.065, "Lu and Ir at 400 eV": 16.29, "Lu and Ir_sv_GW at 900 eV": 25.01}, "error_in_%": {"Lu_3 and Ir at 400 eV": -43.1, "Lu and Ir at 400 eV": 2.3, "Lu and Ir_sv_GW at 900 eV": 57.1}}, {"distance_Å": 1.6, "all_electrons_eV": 6.757, "VASP_eV": {"Lu_3 and Ir at 400 eV": 3.403, "Lu and Ir at 400 eV": 7.811, "Lu and Ir_sv_GW at 900 eV": 11.3}, "error_in_%": {"Lu_3 and Ir at 400 eV": -49.6, "Lu and Ir at 400 eV": 15.6, "Lu and Ir_sv_GW at 900 eV": 67.3}}, {"distance_Å": 1.8, "all_electrons_eV": -2.166, "VASP_eV": {"Lu_3 and Ir at 400 eV": -2.769, "Lu and Ir at 400 eV": -1.471, "Lu and Ir_sv_GW at 900 eV": -1.113}}, {"distance_Å": 2.0, "all_electrons_eV": -5.125, "VASP_eV": {"Lu_3 and Ir at 400 eV": -5.242, "Lu and Ir at 400 eV": -4.838, "Lu and Ir_sv_GW at 900 eV": -4.859}}, {"distance_Å": 2.2, "all_electrons_eV": -5.72, "VASP_eV": {"Lu_3 and Ir at 400 eV": -5.811, "Lu and Ir at 400 eV": -5.593, "Lu and Ir_sv_GW at 900 eV": -5.62}}, {"distance_Å": 2.4, "all_electrons_eV": -5.398, "VASP_eV": {"Lu_3 and Ir at 400 eV": -5.445, "Lu and Ir at 400 eV": -5.329, "Lu and Ir_sv_GW at 900 eV": -5.341}}]}, "notes_on_the_results": {"doubts": ["At 0.9, 1.2, 1.3, 1.4, 1.5 Å a coupled-cluster amplitude is over 0.25, so one determinant describes the pair poorly, and MP2 and CCSD(T) are less sure there.", "At 1.5, 1.6, 1.8, 2 Å MP2 is over 1.5 eV and over 10% from CCSD(T), so its second order isn't enough there."]}, "run_times": ["a free atom's levels in PySCF, in r²SCAN and then Hartree–Fock, to choose its frozen core, 2 runs (1 atoms): 10 to 18 s each on 16 vCPUs (AMD EPYC).", "all-electron runs of a free atom in PySCF: a search of its configurations in r²SCAN, and then LDA, PBE0, ωB97M-V, Hartree–Fock, MP2 and CCSD(T), 2 runs (1 atoms): 147 to 340 s each on 16 vCPUs (AMD EPYC).", "all-electron runs of the pair at each distance in PySCF: a search of its configurations in r²SCAN, and then LDA, PBE0, ωB97M-V, Hartree–Fock, MP2 and CCSD(T) (2 atoms): 20,758 s on 32 vCPUs (Intel Xeon).", "a search of the pair's configurations, in all-electron Hartree–Fock in PySCF (2 atoms): 13,410 s on 32 vCPUs (Intel Xeon).", "all-electron runs of a free atom in PySCF, from each high-spin filling of its s and d orbitals: r²SCAN, LDA, PBE0, ωB97M-V, Hartree–Fock, MP2 and CCSD(T), 2 runs (1 atoms): 289 to 779 s each on 16 vCPUs (AMD EPYC, Intel Xeon).", "all-electron r²SCAN single points without spin in PySCF, of the pair and its atoms (2 atoms): 769 s on 16 vCPUs (Intel Xeon)."]}